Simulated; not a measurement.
{"formula": "Zr3Ir", "space_group": "Cmcm", "property": "orbital make-up of the electronic states", "method": {"name": "r²SCAN, with Löwdin's projections of the states", "program": "our DFT code", "known_error": "In our tests on 61 crystals, our DFT code and VASP agreed within 0.05 eV on a centre and 1 point on a share nine times in ten, but another choice of orbitals often changes a share by 10 to 60% of itself, and typically moves a centre by 0.1 eV, or by 0.3 for an early metal's d and 0.7 for a metal's p."}, "notes": ["Our DFT code projects the states on free atoms' orbitals, made orthogonal by Löwdin's method, and our own script averages over energy, so counts and shares are approximate.", "A shell's centre is the mean energy of the middle 80% of its filled states, over all its element's atoms, and its marks are the means around their 10% and 90% points. Its count includes its share of the bonds, so a formally empty shell has one too.", "Energies are from the Fermi level, and states are counted down to −12 eV, or −17 for Zr 4d. A shell may have gaps between its marks, so its centre is a mean and needn't be a level. Weight in a distant band can pull a mark far out, and the centre too.", "Densities of states are of both spins, and are converged to about 5%, except beside narrow peaks and in dips. Those at the Fermi level are averaged over about 0.1 eV, so beside a steep edge they take in its tail.", "The rest of the states lies in shells that aren't named, such as most elements' outer s, or in no orbital, as between the atoms. Most metals' empty p shells aren't projected on, so their neighbours' counts and shares take in part of that weight.", "These states are calculated without spin–orbit coupling, which would split Ir 5d."], "caution": "The crystal's structure or ground state is in some doubt; see the notes after the results.", "values": {"filled_shells": {"Zr 4d": {"electrons_per_atom": 3.1, "centre_eV": -1.73, "lower_mark_eV": -4.1, "upper_mark_eV": -0.2}, "Ir 5d": {"electrons_per_atom": 7.9, "centre_eV": -3.36, "lower_mark_eV": -4.2, "upper_mark_eV": -1.7}}, "states_at_the_fermi_level_per_eV_per_atom": 1.11, "mean_states_per_eV_per_atom_in_ranges_from_the_fermi_level": {"−1.5 to 0 eV": 1.06, "−0.3 to 0 eV": 1.18, "0 to 0.3 eV": 0.9, "0 to 1.5 eV": 0.86}, "shares_at_the_fermi_level_percent": {"Zr 4d": 78, "Ir 5d": 8, "the rest": 14}, "states_at_the_fermi_level_per_eV_per_atom_of_its_element": {"Zr 4d": 1.15, "Ir 5d": 0.36}}, "structure": {"cell": {"a": 3.347, "b": 10.865, "c": 9.318}, "sites": [["Zr", "4c", 0, 0.0789, 0.25], ["Zr", "8f", 0, 0.3672, 0.0499], ["Ir", "4c", 0, 0.7769, 0.25]], "relaxed_in": "r²SCAN", "starting_structure": "a calculated one from the Alexandria database"}, "ground_state": {"method": "r²SCAN", "program": "our DFT code", "energy_above_hull_meV_per_atom": 46, "magnetic_order": "none"}, "notes_on_the_results": {"notes": ["Within 1.5 eV of the Fermi level the density of states, per eV and atom and averaged over about 0.1 eV, is highest (1.35) at −0.50 eV. It stays above half of that from −1.43 to +0.78 eV. Within 1.5 eV of the Fermi level it is lowest (0.56) at the lower end of that range.", "The remaining notes are on the crystal's structure and ground state.", "Another structure of this formula, a measured one (COD 2020030) in space group I-42m, lies 45 meV per atom below the crystal."]}, "run_times": {"this_property": ["Our DFT code, r²SCAN single point with density of states (8 atoms, 484 k-points, 3,087-point k-mesh for the density of states): 54 s on 16 vCPUs (Intel Xeon)."]}}